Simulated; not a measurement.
{"material": "amorphous SiO₂/largely crystalline HfO₂ with an oxide layer of 75% Li and 25% Pb", "family": "dipole layers between amorphous silica and largely crystalline hafnia", "design": {"dopant": "Li", "codopant": "Pb", "share": 25}, "added_cations_1e14_per_cm2": {"Li": 5.44, "Pb": 1.81}, "method": "Learned potentials made this structure. NEP89 quenched the two films, and PET-MAD relaxed them, and then, with every mass set to 25 u, melted the middle of the stack at 5000 K, held it at 3200 K for 4.5 ps, cooled it to 1400 K in 9 ps and then to 100 K, and relaxed it. r²SCAN at 500 eV (PAW, Γ point, dipole correction) then relaxed it for up to 12 steps, towards 0.12 eV/Å. Atoms tagged 0 stayed where the potentials put them, and those tagged 2 moved as one body. The undoped stacks' and crystalline oxides' values were calculated beforehand in the DFT code, with the same PAW files. A threshold shift is the vacuum step of a blank, which is the same stack with a layer of HfO₂, less this stack's.", "check_against_measurements": "This method missed its check: for six elements, differences between mean shifts were 0.32 V off, where 0.25 was allowed and predicting no change gives 0.44. That supports a large change's direction, and not its size. The other quantities are unchecked. No measured shift was compared for Li. No measured shift was compared for Pb.", "limits": "There is no silicon channel, gate metal or fixed charge, and the layer was put at the interface by hand. The potentials have no explicit long-range electrostatics. PET-MAD's energies favour large dipoles more than r²SCAN's do, so it probably exaggerates differences between layers. The slab's free faces can set its gap. The melt's height is fixed by an assumed volume for each oxide, which the added thickness mostly repeats.", "note": "This is one small glass. Its step scatters from glass to glass by 0.6 to 1.2 V, depending on the layer, so only the mean of many is a prediction. A state's shares are as the DFT code divides it among the atoms, and another division would give other shares.", "zero_of_the_shifts": "The blank only adds HfO₂ to HfO₂, which should shift nothing, yet its vacuum step lies 0.26 ± 0.05 V from that of the stack with no layer, for an unknown cause. So the zero of these shifts is unsure by about that much, and those from the blank were mostly more negative than the measured ones.", "threshold_shift_of_all_cells_V": {"mean": -0.996, "standard_error": 0.079, "cells": 126, "mean_from_the_stack_with_no_layer": -0.726}, "r2SCAN": {"vacuum_step_hafnia_less_silica_eV": -1.485, "slab_gap_eV": 4.199, "highest_filled_state_shares": {"O": 0.75, "Si": 0.02, "Hf": 0.02, "Li": 0.01, "Pb": 0.19}, "lowest_empty_state_shares": {"O": 0.45, "Si": 0.0, "Hf": 0.54, "Li": 0.01, "Pb": 0.0}, "threshold_shift_V": 0.535, "largest_force_left_eV_per_angstrom": 0.099, "dopants": {"Li": {"effective_coordination_number": 3.23, "oxygen_bond_angstrom": 1.972, "share_of_its_oxygens_on_Si": 0.63, "share_of_its_oxygens_on_Hf": 0.63}, "Pb": {"effective_coordination_number": 4.23, "oxygen_bond_angstrom": 2.409, "share_of_its_oxygens_on_Si": 0.78, "share_of_its_oxygens_on_Hf": 0.56}}, "Si_O_Si_bridges": 41, "oxygens_on_one_Si": 14, "O_O_bonds": 0}, "structure_from_the_learned_potentials": {"cell_angstrom": [10.5, 10.5, 28.0], "elements": "O O O O Si O O Si O O O Si O O Si O O Si O O O O O O O O O O Si O Si O Si O O Si O Si O O O O Si O Si O O Si O O Si Si Si O O Si O O O O O Si Si O Si Si O Si Si Si O O O O O O O O O O Hf Hf Hf Hf Hf O Hf O O Hf Hf O O O O O O O O Hf O O O Hf Hf O Hf O O Hf Hf O Hf O O Hf O O O O O O Hf O O Hf Hf Hf O O Hf Hf Hf O Hf O O O O O O O O O O Li Pb Li O Li Pb O O Li Li Li O", "tags": "0100001010110000100011001011011001110111011010101010100011111110001101102121212122212111221212222211221212211112222121111221121121112222111112211111111111111", "positions_angstrom": [[1.927, 1.31, 7.67], [8.467, 9.562, 9.838], [3.949, 4.829, 5.899], [0.362, 1.265, 5.549], [1.901, 1.433, 6.037], [4.692, 8.739, 5.414], [6.28, 6.547, 12.124], [2.369, 4.428, 6.028], [4.953, 1.238, 12.037], [0.579, 6.617, 7.472], [0.494, 5.784, 12.116], [4.435, 4.487, 14.656], [9.398, 4.539, 7.25], [5.057, 4.369, 8.099], [8.849, 8.543, 6.094], [2.846, 0.21, 5.522], [3.061, 9.415, 10.802], [0.757, 1.27, 8.786], [10.086, 7.746, 5.373], [2.122, 8.178, 5.894], [0.915, 8.925, 12.151], [8.587, 5.492, 11.303], [7.41, 8.107, 5.461], [7.438, 3.297, 8.475], [5.295, 2.52, 9.858], [5.612, 6.641, 6.708], [4.807, 7.96, 9.608], [3.459, 6.879, 11.67], [5.364, 5.053, 6.668], [0.054, 2.883, 12.699], [5.674, 1.143, 10.579], [6.166, 9.104, 7.533], [8.04, 3.655, 6.998], [1.677, 0.879, 11.929], [0.091, 5.017, 9.572], [8.709, 8.074, 9.273], [9.86, 1.13, 7.982], [5.263, 2.057, 13.42], [7.238, 1.049, 10.923], [0.649, 2.354, 9.998], [2.357, 2.89, 5.475], [9.676, 0.757, 11.572], [7.141, 6.089, 10.863], [6.804, 4.389, 6.187], [0.393, 1.863, 11.562], [1.598, 4.3, 7.484], [2.99, 4.17, 15.306], [5.981, 8.136, 6.225], [8.049, 9.435, 12.421], [1.528, 5.65, 5.274], [8.006, 9.074, 13.999], [9.491, 1.085, 6.394], [6.054, 3.747, 9.186], [8.904, 10.156, 5.943], [3.611, 9.394, 7.72], [0.962, 7.053, 5.955], [4.693, 3.593, 13.251], [9.945, 7.42, 10.105], [7.429, 7.122, 9.641], [0.962, 10.342, 9.623], [6.228, 4.837, 10.358], [8.37, 10.429, 11.184], [4.114, 8.213, 11.06], [8.875, 8.168, 7.668], [4.966, 9.235, 8.612], [0.256, 5.11, 7.988], [5.108, 8.891, 12.165], [10.093, 5.944, 10.814], [3.306, 9.262, 6.121], [1.576, 9.946, 11.087], [5.24, 0.003, 9.559], [8.444, 2.309, 6.174], [2.609, 6.66, 22.664], [2.597, 0.165, 19.06], [2.604, 1.411, 22.667], [9.373, 9.567, 14.679], [6.106, 9.1, 22.723], [5.845, 2.173, 17.426], [4.354, 1.45, 20.713], [6.562, 9.642, 14.58], [9.607, 5.289, 21.193], [4.357, 2.703, 22.297], [0.858, 7.952, 22.294], [6.102, 0.777, 15.732], [7.855, 7.953, 22.294], [4.451, 10.483, 16.865], [9.586, 4.493, 17.159], [0.576, 3.3, 17.901], [7.856, 1.453, 20.712], [0.857, 2.702, 22.295], [1.042, 1.474, 18.562], [2.607, 9.1, 22.726], [6.125, 5.554, 19.042], [0.858, 4.174, 20.906], [0.853, 1.451, 20.711], [2.607, 3.852, 22.724], [9.605, 6.657, 22.665], [7.854, 6.702, 20.71], [9.639, 4.034, 15.189], [3.336, 8.847, 16.449], [6.105, 6.659, 22.664], [9.607, 3.848, 22.718], [0.847, 5.675, 16.924], [2.609, 0.039, 21.198], [7.828, 1.279, 18.516], [6.106, 1.41, 22.667], [6.106, 5.289, 21.194], [5.786, 4.13, 15.492], [9.667, 5.584, 18.997], [0.779, 6.88, 18.58], [4.346, 1.114, 18.554], [7.856, 9.426, 20.907], [6.107, 0.039, 21.197], [9.607, 9.097, 22.718], [6.107, 3.851, 22.721], [5.539, 7.735, 13.734], [4.354, 6.7, 20.708], [10.025, 8.266, 17.958], [7.917, 0.382, 16.721], [4.319, 4.898, 17.445], [8.134, 3.202, 18.015], [4.356, 4.173, 20.907], [4.356, 7.951, 22.295], [7.61, 7.513, 14.222], [2.573, 7.821, 18.13], [7.857, 2.703, 22.295], [10.154, 9.657, 16.572], [6.33, 4.26, 17.444], [4.357, 9.424, 20.908], [2.481, 5.431, 19.052], [2.38, 4.261, 17.257], [4.268, 6.563, 18.558], [9.608, 0.038, 21.195], [0.86, 9.425, 20.908], [2.607, 5.288, 21.194], [7.856, 4.175, 20.906], [6.149, 0.269, 19.131], [6.763, 1.956, 14.096], [4.876, 7.668, 17.073], [9.65, 0.526, 19.0], [1.369, 8.997, 15.797], [9.607, 1.406, 22.667], [0.856, 6.7, 20.71], [0.608, 0.823, 16.788], [3.915, 8.654, 14.557], [0.37, 4.41, 13.516], [7.78, 5.083, 14.322], [9.374, 2.474, 14.082], [4.606, 6.01, 14.167], [4.047, 10.224, 13.232], [1.841, 7.141, 13.257], [4.452, 1.194, 14.519], [7.792, 5.462, 16.73], [0.535, 9.846, 13.726], [4.706, 5.363, 11.92], [7.937, 6.527, 18.836], [2.955, 2.509, 18.104]]}, "structure_after_r2SCAN": {"cell_angstrom": [10.5, 10.5, 28.0], "elements": "O O O O Si O O Si O O O Si O O Si O O Si O O O O O O O O O O Si O Si O Si O O Si O Si O O O O Si O Si O O Si O O Si Si Si O O Si O O O O O Si Si O Si Si O Si Si Si O O O O O O O O O O Hf Hf Hf Hf Hf O Hf O O Hf Hf O O O O O O O O Hf O O O Hf Hf O Hf O O Hf Hf O Hf O O Hf O O O O O O Hf O O Hf Hf Hf O O Hf Hf Hf O Hf O O O O O O O O O O Li Pb Li O Li Pb O O Li Li Li O", "tags": "0100001010110000100011001011011001110111011010101010100011111110001101102121212122212111221212222211221212211112222121111221121121112222111112211111111111111", "positions_angstrom": [[1.927, 1.31, 7.67], [8.56, 9.679, 9.808], [3.949, 4.829, 5.899], [0.362, 1.265, 5.549], [1.901, 1.433, 6.037], [4.692, 8.739, 5.414], [6.266, 6.556, 12.154], [2.369, 4.428, 6.028], [4.864, 1.289, 11.947], [0.579, 6.617, 7.472], [0.498, 5.879, 12.071], [4.455, 4.684, 14.457], [9.398, 4.539, 7.25], [5.057, 4.369, 8.099], [8.849, 8.543, 6.094], [2.846, 0.21, 5.522], [3.059, 9.41, 10.761], [0.757, 1.27, 8.786], [10.086, 7.746, 5.373], [2.122, 8.178, 5.894], [0.886, 8.94, 12.122], [8.591, 5.591, 11.279], [7.41, 8.107, 5.461], [7.438, 3.297, 8.475], [5.316, 2.567, 9.856], [5.612, 6.641, 6.708], [4.804, 7.944, 9.57], [3.394, 6.883, 11.569], [5.364, 5.053, 6.668], [0.421, 2.897, 12.785], [5.674, 1.168, 10.539], [6.166, 9.104, 7.533], [8.04, 3.655, 6.998], [1.753, 0.839, 11.883], [0.074, 5.033, 9.57], [8.729, 8.172, 9.274], [9.86, 1.13, 7.982], [5.153, 2.222, 13.257], [7.223, 1.084, 10.919], [0.73, 2.364, 9.994], [2.357, 2.89, 5.475], [9.696, 0.926, 11.566], [7.131, 6.186, 10.861], [6.804, 4.389, 6.187], [0.52, 1.898, 11.583], [1.598, 4.3, 7.484], [3.04, 4.292, 15.139], [5.981, 8.136, 6.225], [8.129, 9.508, 12.369], [1.528, 5.65, 5.274], [8.031, 9.164, 13.942], [9.491, 1.085, 6.394], [6.071, 3.786, 9.182], [8.904, 10.156, 5.943], [3.611, 9.394, 7.72], [0.962, 7.053, 5.955], [4.63, 3.772, 13.053], [9.973, 7.48, 10.055], [7.425, 7.277, 9.701], [0.936, 10.33, 9.6], [6.262, 4.923, 10.304], [8.43, 10.543, 11.163], [4.102, 8.202, 11.012], [8.875, 8.168, 7.668], [4.966, 9.235, 8.612], [0.256, 5.11, 7.988], [5.13, 8.888, 12.08], [10.103, 6.018, 10.771], [3.306, 9.262, 6.121], [1.569, 9.925, 11.046], [5.241, 0.021, 9.53], [8.444, 2.309, 6.174], [2.778, 7.152, 22.358], [2.72, 0.606, 18.752], [2.774, 1.903, 22.361], [9.388, 9.631, 14.66], [6.275, 9.592, 22.416], [6.016, 2.56, 17.159], [4.523, 1.942, 20.406], [6.613, 9.816, 14.503], [9.776, 5.781, 20.886], [4.526, 3.196, 21.991], [1.027, 8.444, 21.988], [6.206, 1.05, 15.493], [8.024, 8.445, 21.988], [4.614, 10.799, 16.69], [9.743, 4.949, 16.948], [0.724, 3.791, 17.787], [8.025, 1.945, 20.406], [1.026, 3.194, 21.989], [1.182, 1.928, 18.231], [2.776, 9.593, 22.42], [6.292, 6.025, 18.709], [1.027, 4.666, 20.6], [1.022, 1.944, 20.404], [2.776, 4.344, 22.418], [9.774, 7.149, 22.358], [8.023, 7.195, 20.404], [10.011, 4.353, 15.064], [3.371, 9.289, 16.184], [6.274, 7.151, 22.358], [9.776, 4.34, 22.412], [1.021, 6.146, 16.676], [2.778, 0.531, 20.892], [7.947, 1.737, 18.236], [6.275, 1.902, 22.361], [6.276, 5.781, 20.887], [5.889, 4.452, 15.196], [9.828, 6.088, 18.726], [0.946, 7.382, 18.292], [4.486, 1.538, 18.27], [8.025, 9.918, 20.6], [6.276, 0.531, 20.891], [9.776, 9.589, 22.412], [6.276, 4.343, 22.415], [5.513, 7.873, 13.744], [4.524, 7.192, 20.401], [10.102, 8.732, 17.796], [8.073, 0.745, 16.49], [4.461, 5.301, 17.148], [8.279, 3.642, 17.764], [4.525, 4.666, 20.601], [4.525, 8.443, 21.988], [7.591, 7.618, 14.147], [2.759, 8.3, 17.908], [8.026, 3.196, 21.989], [10.108, 10.186, 16.471], [6.482, 4.678, 17.128], [4.526, 9.916, 20.602], [2.672, 5.912, 18.772], [2.505, 4.688, 17.044], [4.446, 6.995, 18.212], [9.777, 0.531, 20.889], [1.03, 9.917, 20.602], [2.776, 5.781, 20.888], [8.025, 4.667, 20.599], [6.305, 0.701, 18.847], [6.68, 2.156, 13.852], [4.935, 7.977, 16.579], [9.81, 0.93, 18.651], [1.392, 9.537, 15.702], [9.776, 1.899, 22.361], [1.025, 7.192, 20.404], [0.571, 1.45, 16.401], [3.814, 8.928, 14.295], [0.534, 4.553, 13.369], [8.045, 5.149, 14.001], [10.718, 2.594, 14.705], [4.418, 6.227, 14.031], [3.919, 10.369, 12.961], [1.883, 7.21, 13.23], [4.4, 1.42, 14.432], [7.954, 5.806, 16.39], [0.607, 9.808, 13.78], [4.667, 5.426, 11.766], [8.147, 7.083, 18.536], [3.083, 2.919, 17.829]]}, "run_times": ["melt and quench of 2 cells with the learned potential PET-MAD, 64 runs (157 atoms): 3,296 to 5,521 s each on 4 vCPUs (AMD EPYC, Intel Xeon).", "r²SCAN relaxation, 126 runs (157 atoms): 100 to 691 s each on 16 vCPUs (AMD EPYC, Intel Xeon).", "HSE06 single point, 4 runs (157 atoms): 333 to 671 s each on 16 vCPUs (AMD EPYC, Intel Xeon)."]}